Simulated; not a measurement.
{"formula": "KNa2AsS4", "space_group": "I-42m", "property": "band gap", "method": {"name": "HSE06, without phonons or spin–orbit coupling, but for the values that name the coupling", "program": "dft", "known_error": "In our tests on 150 semiconductors to which it gave 1 to 4 eV, HSE06 missed the measured gap by 0.3 eV on average, and was up to about 1 eV too narrow in ionic ones."}, "notes": ["Coordinates of k are in the reciprocal axes of the conventional cell."], "values": {"band_gap_eV": 3.12, "gap_type": "direct", "valence_top_at": "zone-boundary point k = (0, 0, 1)", "conduction_bottom_at": "zone-boundary point k = (0, 0, 1)", "least_direct_gap_eV": 3.12, "band_gap_with_spin_orbit_eV": 3.11}, "structure": {"cell": {"a": 7.106, "c": 8.031}, "sites": [["K", "2a", 0, 0, 0], ["Na", "4d", 0, 0.5, 0.25], ["As", "2b", 0, 0, 0.5], ["S", "8i", 0.1798, 0.1798, 0.3496]], "relaxed_in": "r²SCAN+rVV10", "starting_structure": "a calculated one from the Alexandria database"}, "ground_state": {"method": "r²SCAN+rVV10", "program": "dft", "energy_above_hull_meV_per_atom": 9, "band_gap_eV": 2.29, "magnetic_order": "none"}, "notes_on_the_results": {"notes": ["The gap with spin–orbit coupling is HSE06's, less the 0.01 eV that the coupling takes from the gap in r²SCAN on this structure."]}, "run_times": {"this_property": ["HSE06 single point with band energies (8 atoms, 75 k-points, bands at 4 k-points): 10 s on 16 vCPUs (AMD EPYC).", "r²SCAN single point, 2 runs (8 atoms): 6 s (75 k-points) and 8 s (192 k-points) on 4 vCPUs.", "r²SCAN single point with band energies, 2 runs (8 atoms, 75 k-points): 11 s (bands at 36 k-points) and 12 s (bands at 3 k-points) on 4 vCPUs (Intel Xeon).", "r²SCAN+SOC single point with band energies (8 atoms, 75 k-points, with a search for the band edges over many further k-points): 14 s on 16 vCPUs (AMD EPYC).", "Together these used 8.9 vCPU-minutes.", "Of these, the runs added for a study of the band edges with spin–orbit coupling (methods run: r²SCAN, r²SCAN+SOC) used 6.2 vCPU-minutes.", "A calculation may also rest on runs that weren't added for it."]}}